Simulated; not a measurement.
{"formula": "Y3TeSe2", "space_group": "P-3m1", "property": "plasma frequency and Fermi velocity", "method": {"name": "r²SCAN+rVV10", "program": "The DFT code and BoltzTraP2 26.3.1", "known_error": "In our tests on 28 metals, its plasma frequencies missed the measured ones by 13% in the median and were mostly too high, most of all in the magnets Fe and FeSn, at 1.7 and 2.6 times the measured."}, "notes": ["BoltzTraP2 interpolated the bands from 1103 irreducible k-points. The sums over the Fermi surface are at 300 K, without spin–orbit coupling. The plasma frequency is Drude's, unscreened. All electrons are taken to have one mean free path λ, which isn't calculated. Correlations that make electrons heavier are left out."], "values": {"plasma_frequency_eV": 4.52, "rms_fermi_velocity_1e5_m_per_s": 6.39, "resistivity_times_mean_free_path_1e-16_ohm_m2": 16.3, "lowest_plasma_frequency_eV": 4.32, "highest_plasma_frequency_eV": 4.62, "resistivity_times_mean_free_path_along_best_axis_1e-16_ohm_m2": 15.8, "resistivity_times_mean_free_path_along_worst_axis_1e-16_ohm_m2": 17.3}, "structure": {"cell": {"a": 4.156, "c": 10.161}, "sites": [["Y", "1a", 0, 0, 0], ["Y", "2d", "1/3", "2/3", 0.3088], ["Te", "1b", 0, 0, 0.5], ["Se", "2d", "1/3", "2/3", 0.8426]], "relaxed_in": "r²SCAN+rVV10", "starting_structure": "a calculated one from the Open Quantum Materials Database"}, "ground_state": {"method": "r²SCAN+rVV10", "program": "dft", "energy_above_hull_meV_per_atom": 45, "magnetic_order": "none"}, "notes_on_the_results": {"notes": ["The plasma frequency is 4.62 eV in the ab plane and 4.32 along c, with a root mean square of 4.52. On their own k-mesh, these sums have 0.48 states per eV and atom at the Fermi level.", "The resistivity times λ is 15.8 × 10⁻¹⁶ Ω m² in the ab plane and 17.3 along c, with a harmonic mean of 16.3."]}, "run_times": {"this_property": ["r²SCAN+rVV10 single point with band energies (6 atoms, 400 k-points, bands at 68 k-points): 15 s on 4 vCPUs (AMD EPYC).", "r²SCAN+rVV10 single point with band energies, 6 runs (6 atoms, 400 k-points): from 6 s (bands at 320 k-points) to 14 s (bands at 1,103 k-points) on 16 vCPUs (AMD EPYC), summing to 51 s.", "BoltzTraP2, band interpolation and Boltzmann transport, 4 runs (6 atoms): from 5 s (6 bands, 68 irreducible k-points) to 15 s (6 bands, 1,103 irreducible k-points) on 4 vCPUs (AMD EPYC), summing to 34 s.", "Together these used 17 vCPU-minutes."]}}